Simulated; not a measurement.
{"formula": "Li2Ba2UN4", "space_group": "C2/m", "property": "effective masses", "method": {"name": "r²SCAN without spin–orbit coupling or phonons, as the bare bands' conductivity masses, averaged over each edge's carriers at 300 K", "program": "The DFT code and BoltzTraP2 26.3.1"}, "notes": ["A carrier's mass is the harmonic mean over directions.", "The distance to the next band is the least at one k-point, among the states within 0.1 eV of the edge.", "In reality an actinide's 5f bands are much changed by spin–orbit coupling and by correlation, which are left out, so the figures for any edge that is made of them are only a rough guide.", "Coordinates of k are in the reciprocal axes of the conventional cell.", "The remaining notes are on the crystal's structure and ground state.", "In our tests against measurement, r²SCAN bound U₂N₃ too strongly, by 0.12 to 0.15 eV per atom, though it had UN's formation energy right.", "The gap in r²SCAN is typically 20 to 30% too narrow, by our tests."], "caution": "Some of these results are doubtful; see the notes after them.", "values": {"electron_mass_mₑ": 3.2, "electron_masses_by_direction_mₑ": {"along b": 2.2, "at 3° from the normal to the ab plane": 2.9, "at 3° from a": 7.0}, "electron_density_of_states_mass_mₑ": 4.4, "effective_density_of_conduction_states_at_300_K_per_cm3": 2.3e+20, "conduction_bottom_at": "Γ", "distance_to_the_next_conduction_band_eV": 0.01, "hole_mass_mₑ": 1.4, "hole_masses_by_direction_mₑ": {"along a": 0.98, "along b": 0.99, "normal to the ab plane": 5.6}, "hole_density_of_states_mass_mₑ": 1.9, "effective_density_of_valence_states_at_300_K_per_cm3": 6.8e+19, "valence_top_at": "zone-boundary point k = (1, 0, −0.5)", "distance_to_the_next_valence_band_eV": 0.33}, "structure": {"cell": {"a": 12.449, "b": 3.579, "c": 6.41, "beta": 111.45}, "sites": [["Li", "4i", 0.3218, 0, 0.0126], ["Ba", "4i", 0.1445, 0, 0.5861], ["U", "2a", 0, 0, 0], ["N", "4i", 0.1832, 0, 0.145], ["N", "4i", 0.4855, 0, 0.214]], "relaxed_in": "r²SCAN", "starting_structure": "a calculated one from the Alexandria database"}, "ground_state": {"method": "r²SCAN", "program": "dft", "energy_above_hull_meV_per_atom": 32, "magnetic_order": "none"}, "notes_on_the_results": {"notes": ["HSE06 puts the conduction bottom at zone-boundary point k = (1, 0, −0.5), so the electrons' masses may differ from these."], "on_the_method": {"known_error": "We have no test on bands as narrow as its electrons', whose masses depend strongly on the functional, and whose real carriers often hop as small polarons."}}, "run_times": {"this_property": ["r²SCAN single point with band energies (9 atoms, 80 k-points, bands at 121 k-points): 20 s on 4 vCPUs (Intel Xeon).", "r²SCAN single point with band energies, 4 runs (9 atoms, 80 k-points): from 7 s (bands at 294 k-points) to 36 s (bands at 320 k-points) on 16 vCPUs (Intel Xeon), summing to 59 s.", "BoltzTraP2, band interpolation and Boltzmann transport (9 atoms, 5 bands, 639 irreducible k-points): 15 s on 4 vCPUs (AMD EPYC).", "Together these used 18 vCPU-minutes."]}}